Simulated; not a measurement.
{"title": "H₂S(g) → SH* + H*, at two top atoms that face each other across a trough (bare In and bare P) on InP(110)", "sort": "dissociative adsorption", "process": "epitaxy on InP from the vapour, or its doping, pretreatment or contamination", "equation": "H₂S(g) → SH* + H*", "surface": "InP(110): unreconstructed, and the face of cleavage rather than the usual one of growth. It is clean. The site is two top atoms that face each other across a trough (In and P), which are bare. In the equation, * marks a group on the surface.", "molecules": ["hydrogen sulfide"], "series": [{"series": "dissociative adsorption, as the reaction changes (crystal: InP; face: (110); cover of the other sites: none; at two top atoms that face each other across a trough (bare In and bare P))", "what_changes": "the reaction", "here": "H₂S(g) → SH* + H*"}, {"series": "dissociative adsorption, as the site changes (reaction: H₂S(g) → SH* + H*; crystal: InP; face: (110); cover of the other sites: none)", "what_changes": "the site", "here": "at two top atoms that face each other across a trough (bare In and bare P)"}, {"series": "dissociative adsorption, as the crystal changes (reaction: H₂S(g) → SH* + H*; face: (110); cover of the other sites: none; site: two top atoms that face each other across a trough)", "what_changes": "the crystal", "here": "InP, at two top atoms that face each other across a trough (bare In and bare P)"}], "method": {"slab": "The slab has 5 atomic layers, and was built at the bulk's r²SCAN+rVV10 lattice constants. Its lowest layer is held, as is the underside's ending of H. The top's reconstruction and cover were chosen, and weren't tested against others. For this record DFT relaxed all but the 24 held atoms of the slab's 72 (In₃₀P₃₀H₁₂), in a periodic cell of 12.49 by 11.77 Å at 90° (1.47 nm²) that is 25 Å high. Any DFT that went into making the slab beforehand, as for its lattice constants, was done in our DFT code, another plane-wave PAW code.", "dft": "Plane-wave PAW DFT in VASP 6.6.1, with a cutoff of 500 eV, a 2×2 mesh of k-points shifted from Γ by 0.5 and 0.5 of a step, Gaussian smearing of 0.02 eV and a dipole correction. Each gas is one molecule in a box, at the same cutoff. The PAW datasets are VASP's H_GW, In_d, P_h and S_h, whose projectors are applied in real space on slabs. Structures were converged on r²SCAN+rVV10's own forces, to 0.03 eV/Å unless a doubt says otherwise, by our optimiser, in which a learned potential only chooses the next point. Each energy is then a single point from a fresh start, with its total moment held at a whole number. Where a closed shell on a slab had orbitals that polarise easily, or a narrow gap, a start with opposed moments was tried too, and a triplet if that won, if the gap was narrow or, in r²SCAN+rVV10, if one atom had filled and empty levels close together. A molecule with a small gap was tried at other total moments. Other methods began from r²SCAN+rVV10's moments, and on a slab kept an open shell's total. The lowest state is given, and that search can miss a lower one. The values in HSE06-D3(BJ), rev-vdW-DF2 and RPBE are such single points on r²SCAN+rVV10's structures, and not those methods' own minima or saddles. RPBE has no dispersion term, so can put a state that dispersion binds, as it does a large adsorbed molecule, far too high. Short launches in RPBE start each run, seed its spins, and print the charges of r²SCAN+rVV10's orbitals, which they then hold still. Their energies and forces, of which VASP can warn, aren't used.", "search": "Paths were searched with the potential PET-MAD (PET-MAD-S 1.6, learned from r²SCAN without spin), with D3(BJ) added. From 2 choices of reacting atoms it relaxed 96 poses with the bonds half made, tried to climb from 8 of them to saddles, and drove the bonds from 10 other starts, and found 14 paths, repeats included. The choices were of these sorts: SH goes to the In atom and H to the P atom; SH goes to the P atom and H to the In atom. 3 of the lowest paths were then tried in DFT. The record gives one that runs downhill from the gas if there is one, and otherwise the lowest, preferring those without side reactions. Each saddle has a negative curvature in DFT, and was followed down on both sides. A lower path, or another reaction altogether, may exist. Any barrier between the gas and the path's start wasn't searched for in DFT.", "zero_point_terms": "They are harmonic, from the vibrations of 11 atoms at and around the reacting bonds, with all the others held. Each is for r²SCAN+rVV10's own states, and needn't suit a method whose value is between others. DFT's are from central differences of 0.03 Å, which soften the turning of an X–H, so that a free H₂'s or HF's reads up to about 200i cm⁻¹. "}, "known_errors": ["This sort of step missed our check against measurements. Against 3 measured activation energies of hydrides' and HCl's sticking on Si(001) and Ge(001), with zero-point terms added and the lowest of our mechanisms for each, r²SCAN+rVV10 was off by 0.33 eV on average (98% of their mean size), and too low in each. On the same structures the error was 0.26 eV (77%) in HSE06-D3(BJ), 0.21 eV (62%) in rev-vdW-DF2, 0.19 eV (57%) in RPBE. An apparent activation energy of sticking is only a rough measure of the saddle's energy from the gas. These checks, and any counts of repeated searches, are from calculations in our DFT code, another code. On our DFT code's structures for 81 cases, VASP's barriers and energies differed from that code's by a mean 0.016 eV in r²SCAN+rVV10 (1.4% of their mean size), by 0.009 eV or less in HSE06-D3(BJ) and RPBE (under 1%), and by 0.031 eV in rev-vdW-DF2 (3%). In the 38 quickest of 64 cases that were repeated whole, r²SCAN+rVV10's values differed by a median 0.013 eV (1%). But three of those searches ended with another path or site, and had values up to fourfold, or 1.5 eV, apart.", "In 94 random steps of this kind, a second search with two to four times the tries found a path more than 0.1 eV lower, or one with no barrier, in 6, where barriers averaged 1.0 eV. Six slower ones hadn't ended, and neither search can find a mechanism that wasn't among its routes.", "In our DFT code, a finer k-mesh moved barriers and reaction energies by under 0.01 eV on average (under 1%), and by 0.17 eV at most.", "Energies are electronic ones, extrapolated to no smearing, with no zero-point, thermal or entropy terms and no spin–orbit coupling. They hold for this slab and coverage, and the slab's size wasn't varied for this case."], "reacting_bonds": {"site_and_mechanism": "SH goes to the In atom and H to the P atom", "bonds_to_form": ["S73–In8", "H74–P10"], "bonds_to_break": ["S73–H74"]}, "outcome": "One saddle was found on the path.", "values": [{"quantity": "barrier", "definition": "The energy of the saddle less that of the path's start.", "eV": {"r²SCAN+rVV10": 0.2, "HSE06-D3(BJ)": 0.25, "rev-vdW-DF2": 0.19, "RPBE": 0.2}, "agreement": "The slab's 3 methods with dispersion span 0.06 eV, or 30% of r²SCAN+rVV10's value.", "zero_point_term_to_add_eV": {"r²SCAN+rVV10": -0.09}}, {"quantity": "saddle's energy from the gas", "definition": "The energy of the saddle less that of the reactants apart. It's negative where the saddle lies below the gas's level.", "eV": {"r²SCAN+rVV10": -0.69, "HSE06-D3(BJ)": -0.72, "rev-vdW-DF2": -0.63, "RPBE": -0.12}, "agreement": "The slab's 3 methods with dispersion agree on the sign, and span 0.09 eV, or 13% of r²SCAN+rVV10's value. RPBE, without dispersion, has the same sign as r²SCAN+rVV10.", "zero_point_term_to_add_eV": {"r²SCAN+rVV10": -0.03}}, {"quantity": "reverse barrier", "definition": "The energy of the saddle less that of the path's end.", "eV": {"r²SCAN+rVV10": 0.25, "HSE06-D3(BJ)": 0.31, "rev-vdW-DF2": 0.22, "RPBE": 0.26}, "agreement": "The slab's 3 methods with dispersion span 0.09 eV, or 36% of r²SCAN+rVV10's value.", "zero_point_term_to_add_eV": {"r²SCAN+rVV10": -0.08}}, {"quantity": "adsorption energy", "definition": "The energy of the path's start less that of the reactants apart. It's negative where the gas binds, before it reacts. Only places near the reacting sites were searched.", "eV": {"r²SCAN+rVV10": -0.89, "HSE06-D3(BJ)": -0.97, "rev-vdW-DF2": -0.81, "RPBE": -0.32}, "agreement": "The slab's 3 methods with dispersion agree on the sign, and span 0.16 eV, or 18% of r²SCAN+rVV10's value. RPBE, without dispersion, has the same sign as r²SCAN+rVV10.", "zero_point_term_to_add_eV": {"r²SCAN+rVV10": 0.06}}, {"quantity": "reaction energy", "definition": "The energy of the path's end less that of the reactants apart. It's negative where the step releases energy. The product is the minimum in which this path ends, and may not be the lowest.", "eV": {"r²SCAN+rVV10": -0.94, "HSE06-D3(BJ)": -1.03, "rev-vdW-DF2": -0.85, "RPBE": -0.38}, "agreement": "The slab's 3 methods with dispersion agree on the sign, and span 0.18 eV, or 19% of r²SCAN+rVV10's value. RPBE, without dispersion, has the same sign as r²SCAN+rVV10.", "zero_point_term_to_add_eV": {"r²SCAN+rVV10": 0.05}}], "rate_constants": {"about": "log₁₀ of rates in s⁻¹ over one saddle at one site, by harmonic transition-state theory. Each takes its method's energies, and r²SCAN+rVV10's quantum vibrations of the atoms that the zero-point terms cover, with those under 50 cm⁻¹ raised to that. The spread is that of the methods with dispersion. It isn't the whole error, since tunnelling, other paths, anharmonic motion and the other atoms' entropy are left out. None is given where a barrier is too low for the theory, or from a molecule that the method binds by under 3kT. They haven't been checked against measurements, and aren't rates of growth or etching.", "tables": [{"of": "From the path's start over the saddle. The molecule can desorb instead, so this doesn't rank gases by how readily they react.", "rates": [{"celsius": 400, "log10_per_second": {"r²SCAN+rVV10": 11.8, "HSE06-D3(BJ)": 11.4, "rev-vdW-DF2": 11.8, "RPBE": 11.7}, "spread_in_decades": 0.4}, {"celsius": 550, "log10_per_second": {"r²SCAN+rVV10": 11.9, "HSE06-D3(BJ)": 11.6, "rev-vdW-DF2": 12.0, "RPBE": 11.9}, "spread_in_decades": 0.4}, {"celsius": 700, "log10_per_second": {"r²SCAN+rVV10": 12.1, "HSE06-D3(BJ)": 11.8, "rev-vdW-DF2": 12.1, "RPBE": 12.0}, "spread_in_decades": 0.3}]}, {"of": "Backwards from the path's end over the saddle.", "rates": [{"celsius": 400, "log10_per_second": {"r²SCAN+rVV10": 10.9, "HSE06-D3(BJ)": 10.4, "rev-vdW-DF2": 11.1, "RPBE": 10.8}, "spread_in_decades": 0.7}, {"celsius": 550, "log10_per_second": {"r²SCAN+rVV10": 11.1, "HSE06-D3(BJ)": 10.8, "rev-vdW-DF2": 11.3, "RPBE": 11.0}, "spread_in_decades": 0.5}, {"celsius": 700, "log10_per_second": {"r²SCAN+rVV10": 11.3, "HSE06-D3(BJ)": 11.0, "rev-vdW-DF2": 11.4, "RPBE": 11.2}, "spread_in_decades": 0.4}]}]}, "notes": ["HSE06-D3(BJ)'s exact exchange is on VASP's coarser grid (PRECFOCK = Fast). "], "states": {"about": "All of these are r²SCAN+rVV10's, unless a key names another method. An atom's number is its place in the cell, and a bonded neighbour is any atom within about 1.3 times the sum of the covalent radii, which at a saddle can be a mere contact. Energies count from the surface before the step, with any arriving gas far away. An imaginary wavenumber is from DFT's curvature along a direction that the optimiser's model gave, so its size is roughly a lower limit. Stiff vibrations are the harmonic ones above 1300 cm⁻¹, of the atoms around the reacting bonds alone. A slab's gap and edges are those of the whole thin slab at its k-points, surface states and underside included, so they aren't the material's own. Those points omit Γ, so they can overstate even the slab's gap, and serve only to compare states. Where a molecule has no bound empty level, its LUMO is a state of its box. The dipole is the whole cell's, and is positive where its positive end is on top. Bader's charges are from VASP's smooth valence density, in basins that critic2 found, and in tests lay up to 0.23 e from those of our DFT code (about 6% of Si's, and 10% of H's). ", "in_order": [{"state": "the surface before the step", "is": "a minimum", "bonded_neighbours_Å": {"In8": "P5 2.51, P4 2.51, P20 2.52", "P10": "In1 2.51, In2 2.51, In22 2.57"}, "bader_charges_e": {"In8": 0.84, "P10": -0.8}, "gap_eV": {"r²SCAN+rVV10": 1.96, "HSE06-D3(BJ)": 2.37}, "band_edges_from_the_vacuum_eV": {"r²SCAN+rVV10": {"highest_filled": -5.61, "lowest_empty": -3.66}, "HSE06-D3(BJ)": {"highest_filled": -5.83, "lowest_empty": -3.46}}, "dipole_e_Å": -0.01}, {"state": "the arriving gas", "is": "a molecule of H₂S", "lengths_Å": {"S73–H74": 1.34}, "stiff_vibrations_per_cm": [2695, 2709], "bonded_neighbours_Å": {"S73": "H74 1.34, H75 1.34", "H74": "S73 1.34"}, "bader_charges_e": {"S73": 0.09, "H74": -0.05}, "homo_lumo_gap_eV": {"r²SCAN+rVV10": 6.15, "HSE06-D3(BJ)": 6.45}}, {"state": "the path's start", "is": "a minimum", "energy_eV": -0.89, "lengths_Å": {"S73–In8": 2.74, "H74–P10": 2.45, "S73–H74": 1.37}, "stiff_vibrations_per_cm": [2270, 2342], "bonded_neighbours_Å": {"In8": "P4 2.54, P5 2.54, P20 2.54, S73 2.74", "P10": "In2 2.51, In1 2.52, In22 2.58", "S73": "H75 1.37, H74 1.37, In8 2.74", "H74": "S73 1.37"}, "bader_charges_e": {"In8": 0.92, "P10": -0.85, "S73": -0.07, "H74": 0.06, "sum over the atoms from the gas": 0.03}, "gap_eV": {"r²SCAN+rVV10": 1.99, "HSE06-D3(BJ)": 2.41}, "dipole_e_Å": 0.09}, {"state": "the saddle", "is": "a saddle", "energy_eV": -0.69, "lengths_Å": {"S73–In8": 2.61, "H74–P10": 1.7, "S73–H74": 1.72}, "angles_deg": {"H74–S73–In8": 107, "S73–H74–P10": 167}, "imaginary_wavenumber_per_cm": 570, "stiff_vibrations_per_cm": [2540], "bonded_neighbours_Å": {"In8": "P4 2.55, P20 2.56, P5 2.57, S73 2.61", "P10": "H74 1.70, In2 2.52, In1 2.55, In22 2.59", "S73": "H75 1.35, H74 1.72, In8 2.61", "H74": "P10 1.70, S73 1.72"}, "bader_charges_e": {"In8": 0.96, "P10": -0.75, "S73": -0.34, "H74": 0.14, "sum over the atoms from the gas": -0.21}, "gap_eV": {"r²SCAN+rVV10": 1.95, "HSE06-D3(BJ)": 2.37}, "dipole_e_Å": -0.06}, {"state": "the path's end", "is": "a minimum", "energy_eV": -0.94, "lengths_Å": {"S73–In8": 2.47, "H74–P10": 1.42, "S73–H74": 2.84}, "stiff_vibrations_per_cm": [2352, 2608], "bonded_neighbours_Å": {"In8": "S73 2.47, P4 2.56, P5 2.57, P20 2.60", "P10": "H74 1.42, In2 2.55, In1 2.56, In22 2.61", "S73": "H75 1.35, In8 2.47", "H74": "P10 1.42"}, "bader_charges_e": {"In8": 1.0, "P10": -0.23, "S73": -0.45, "H74": -0.37, "sum over the atoms from the gas": -0.89}, "gap_eV": {"r²SCAN+rVV10": 1.84, "HSE06-D3(BJ)": 2.3}, "dipole_e_Å": -0.24}]}, "structures": {"about": "Positions in Å of the reacting groups and the atoms that hold them, with the vacuum along +z. The slab is periodic in its plane, so two bonded atoms may be printed a cell apart. The minima and saddles are r²SCAN+rVV10's.", "the path's start": "In1 0.00 11.28 15.32; In2 4.18 11.29 15.30; P4 2.10 4.17 16.00; P5 6.24 4.17 15.99; In8 4.17 5.55 15.53; P10 2.10 10.04 15.93; P20 4.18 7.26 13.64; In22 2.11 8.74 13.70; S73 4.14 7.34 17.61; H74 3.18 8.18 17.09; H75 5.14 8.15 17.13", "the saddle": "In1 -0.06 11.27 15.34; In2 4.30 11.32 15.28; P4 2.08 4.15 15.99; P5 6.17 4.24 16.02; In8 4.08 5.68 15.64; P10 2.16 10.08 15.79; P20 4.18 7.24 13.62; In22 2.13 8.70 13.60; S73 3.62 7.51 17.45; H74 2.71 8.75 16.68; H75 4.74 8.22 17.21", "the path's end": "In1 -0.21 11.41 15.29; In2 4.39 11.40 15.29; P4 2.08 4.08 16.01; P5 6.19 4.15 16.01; In8 4.10 5.64 15.79; P10 2.09 10.33 15.59; P20 4.18 7.19 13.70; In22 2.13 8.65 13.59; S73 3.76 7.27 17.62; H74 2.14 9.42 16.68; H75 4.81 8.04 17.28"}, "run_times": ["relaxations with the learned potential PET-MAD and D3(BJ) (72 atoms): 23 s on 8 vCPUs (AMD EPYC).", "search for the step's paths with the learned potential PET-MAD and D3(BJ) (75 atoms): 1,244 s on 16 vCPUs (AMD EPYC).", "r²SCAN+rVV10 relaxation in VASP, with the learned potential PET-MAD choosing the steps, 4 runs (72 to 75 atoms): 499 to 946 s each on 32 vCPUs (AMD EPYC).", "r²SCAN+rVV10 single point in VASP, after a rough start in RPBE, 7 runs (72 to 75 atoms): 455 to 761 s each on 32 vCPUs (AMD EPYC, Intel Xeon).", "r²SCAN+rVV10 relaxation of a molecule in VASP, with the learned potential PET-MAD choosing the steps (3 atoms): 89 s on 8 vCPUs (Intel Xeon).", "r²SCAN+rVV10 single point of a molecule in VASP, after a rough start in RPBE (3 atoms): 83 s on 8 vCPUs (Intel Xeon).", "r²SCAN+rVV10 search for saddles and their ends in VASP, with the learned potential PET-MAD choosing the steps (75 atoms): 5,504 s on 32 vCPUs (AMD EPYC).", "rev-vdW-DF2 single point of a molecule in VASP, after a rough start in RPBE (3 atoms): 31 s on 8 vCPUs (AMD EPYC).", "RPBE single point of a molecule in VASP, after a rough start in RPBE (3 atoms): 19 s on 8 vCPUs (AMD EPYC).", "HSE06-D3(BJ) single point of a molecule in VASP, after a rough start in RPBE (3 atoms): 25 s on 8 vCPUs (AMD EPYC).", "rev-vdW-DF2 single point in VASP, after a rough start in RPBE, 4 runs (72 to 75 atoms): 264 to 424 s each on 32 vCPUs (AMD EPYC, Intel Xeon).", "RPBE single point in VASP, after a rough start in RPBE, 4 runs (72 to 75 atoms): 257 to 332 s each on 32 vCPUs (AMD EPYC).", "HSE06-D3(BJ) single point in VASP, after a rough start in RPBE, 4 runs (72 to 75 atoms): 2,974 to 5,373 s each on 32 vCPUs (AMD EPYC, Intel Xeon).", "r²SCAN+rVV10 force constants by finite differences in VASP, 4 runs (72 to 75 atoms): 11,889 to 16,337 s each on 32 vCPUs (AMD EPYC).", "r²SCAN+rVV10 force constants by finite differences in VASP (3 atoms): 328 s on 8 vCPUs (AMD EPYC)."]}